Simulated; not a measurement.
{"formula": "BaGaAlSe4", "space_group": "P4/nbm", "property": "orbital make-up of the electronic states", "method": {"name": "r²SCAN+rVV10, with Löwdin's projections of the states", "program": "our DFT code", "known_error": "In our tests on 61 crystals, our DFT code and VASP agreed within 0.05 eV on a centre and 1 point on a share nine times in ten, but another choice of orbitals often changes a share by 10 to 60% of itself, and typically moves a centre by 0.1 eV, or by 0.3 for an early metal's d and 0.7 for a metal's p."}, "notes": ["Our DFT code projects the states on free atoms' orbitals, made orthogonal by Löwdin's method, and our own script averages over energy, so counts and shares are approximate.", "A shell's centre is the mean energy of the middle 80% of its filled states, over all its element's atoms, and its marks are the means around their 10% and 90% points. Its count includes its share of the bonds, so a formally empty shell has one too.", "Energies are from the valence-band top, and states are counted down to −17 eV. A shell may have gaps between its marks, so its centre is a mean and needn't be a level. Weight in a distant band can pull a mark far out, and the centre too.", "The shares of the highest filled and the lowest empty state are means over any states that are degenerate with them. Those within 0.3 eV can differ, since a flatter band nearby can outweigh that state.", "The rest of the states lies in shells that aren't named, such as most elements' outer s, or in no orbital, as between the atoms. Most metals' empty p shells aren't projected on, so their neighbours' counts and shares take in part of that weight.", "The empty d shell of Ba is projected on for the shares, and not for the counts.", "The d shell of Ba is wide enough to take in part of the neighbours' states, so its weight in the filled states can be too high.", "These states are calculated without spin–orbit coupling, which would split Ba 5p and Se 4p.", "The remaining notes are on the crystal's structure and ground state.", "The gap in r²SCAN+rVV10 is typically 20 to 30% too narrow, by our tests."], "structure": {"origin_choice": 2, "cell": {"a": 8.032, "c": 6.203}, "sites": [["Ba", "2a", 0.25, 0.25, 0], ["Ga", "2d", 0.75, 0.25, 0.5], ["Al", "2c", 0.75, 0.25, 0], ["Se", "8m", 0.0876, 0.9124, 0.2482]], "relaxed_in": "r²SCAN+rVV10", "starting_structure": "a calculated one, made by putting other elements into a structure from the Materials Project or the Crystallography Open Database and relaxing it with the learned potential PET-OMat"}, "values": {"filled_shells": {"Ba 5p": {"electrons_per_atom": 6.0, "centre_eV": -12.05, "lower_mark_eV": -12.7, "upper_mark_eV": -11.3}, "Ga 4s": {"electrons_per_atom": 1.0, "centre_eV": -6.49, "lower_mark_eV": -12.9, "upper_mark_eV": -4.0}, "Ga 4p": {"electrons_per_atom": 1.7, "centre_eV": null, "lower_mark_eV": null, "upper_mark_eV": -1.3}, "Al 3p": {"electrons_per_atom": 1.7, "centre_eV": null, "lower_mark_eV": null, "upper_mark_eV": -1.3}, "Se 4p": {"electrons_per_atom": 4.8, "centre_eV": -1.61, "lower_mark_eV": -4.3, "upper_mark_eV": -0.4}}, "shares_within_0.3_eV_of_the_valence_band_top_percent": {"Se 4p": 94, "Ba 5d": 2, "Ga 4p": 1, "Al 3p": 1, "the rest": 3}, "shares_within_0.3_eV_of_the_conduction_band_bottom_percent": {"Ga 4s": 39, "Ba 5d": 25, "Se 4p": 22, "Al 3p": 3, "Ga 4p": 1, "the rest": 11}, "shares_of_the_highest_filled_state_percent": {"Se 4p": 97, "the rest": 3}, "shares_of_the_lowest_empty_state_percent": {"Ga 4s": 40, "Ba 5d": 27, "Se 4p": 20, "Al 3p": 2, "the rest": 11}}, "ground_state": {"method": "r²SCAN+rVV10", "program": "our DFT code", "energy_above_hull_meV_per_atom": 6, "magnetic_order": "none"}, "notes_on_the_results": {"notes": ["Part of Ga 4p lies far down, among the s bands, which pull its lower mark down to −12.4 eV, and can pull its centre too, which comes out at −5.26 eV, so neither is given as a value.", "Part of Al 3p lies far down, among the s bands, which pull its lower mark down to −12.5 eV, and can pull its centre too, which comes out at −5.52 eV, so neither is given as a value.", "The highest energy at which Ba 5p holds most of the states is −11.99 eV, with no empty range between that and the next filled states."]}, "run_times": {"this_property": ["Our DFT code, r²SCAN+rVV10 single point with density of states, 2 runs (14 atoms, 36 k-points, 441-point k-mesh for the density of states): 18 to 24 s each on 16 vCPUs (AMD EPYC).", "Of these, the runs added for the analysis of the shells (methods run: r²SCAN+rVV10) used 6.4 vCPU-minutes.", "Of these, the runs added for the analysis of the band edges (methods run: r²SCAN+rVV10) used 4.8 vCPU-minutes.", "A calculation may also rest on runs that weren't added for it."]}}